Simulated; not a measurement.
{"formula": "Ba3Sc2Cr2As2O5", "space_group": "I4/mmm", "property": "pair of antisites", "of": {"defect": "Cr and Sc on each other's sites", "charge": 0}, "method": {"name": "r²SCAN supercell, relaxed in a fixed cell", "program": "dft", "known_error": "It wasn't checked against measurement; in our tests larger cells changed it by up to 0.52 eV, and may change it by more where the two atoms aren't neighbours or leave their sites."}, "notes": ["Two nearby atoms of unlike elements, from among As, Ba, Cr and Sc, were exchanged in an antiferromagnetic supercell of 70 atoms that repeats every 9.3 Å, and all atoms were relaxed in the fixed cell.", "An element's sites are numbered in the order in which the structure lists them.", "The remaining notes are on the crystal's structure and ground state.", "Without a U, r²SCAN can turn an insulating oxide or halide with moments into a metal.", "r²SCAN can give a metal moments that are too large, or that the real one lacks, and can choose the wrong order."], "structure": {"cell": {"a": 4.157, "c": 29.087}, "sites": [["Ba", "2a", 0, 0, 0], ["Ba", "4e", 0, 0, 0.1365], ["Sc", "4e", 0, 0, 0.4319], ["Cr", "4d", 0, 0.5, 0.25], ["As", "4e", 0, 0, 0.3014], ["O", "2b", 0, 0, 0.5], ["O", "8g", 0, 0.5, 0.0777]], "relaxed_in": "r²SCAN", "starting_structure": "a calculated one from the Open Quantum Materials Database"}, "values": {"energy_to_exchange_two_nearby_atoms_eV": 1.95}, "ground_state": {"method": "r²SCAN", "program": "dft", "energy_above_hull_meV_per_atom": 0, "magnetic_order": "antiferromagnetic"}, "notes_on_the_results": {"notes": ["The cheapest pair that stays exchanged is Cr–Sc (5.69 Å), whose exchange takes 1.95 eV.", "The mean distance to the atoms that were nearest to each site goes from 2.56 to 2.63 Å with Sc on Cr's site (4 As) and from 2.07 to 2.00 Å with Cr on Sc's site (5 O).", "The exchanged atoms' moments: Cr +2.3 μB, against −3.2 on its own site. Each is counted in a sphere whose size follows the atom's shortest bond, so part of a change can come from that. It has a net moment of 7.02 μB.", "A learned potential (PET-OMat) gave DFT its first guesses, and found no other low minimum by pushing the atoms around this pair, leaving aside any in which it goes back. Also relaxed: Ba2–Sc (3.55 Å), 1.80 eV higher; Ba2–Cr (5.70 Å), 2.72 eV higher. Part of that comparison is only on the relaxation's coarser k-points. Ba2–Cr (3.90 Å) doesn't count, since on relaxing one of the two atoms goes back to its own site. Further pairs were relaxed only with that potential, which puts Ba1–Sc (3.54 Å), As–Cr (2.56 Å), As–Ba2 (3.45 Å) and 3 more higher, though it can misrank them."]}, "run_times": {"this_property": ["The learned potential PET-OMat, relaxations of a supercell with an antisite pair, 2 runs (70 atoms): 38 s (1 defect position) and 80 s (9 defect positions) on 16 vCPUs (AMD EPYC).", "r²SCAN relaxation in a fixed cell, 8 runs (70 atoms, 18 k-points, spin-polarised): from 2.3 min (4 steps) to 13 min (22 steps) on 16 vCPUs (AMD EPYC), summing to 36 min.", "r²SCAN single point, 9 runs (spin-polarised): from 1.7 min to 2.5 min (both of those: 70 atoms, 18 k-points) on 16 vCPUs (AMD EPYC), summing to 18 min.", "r²SCAN single point (14 atoms, 90 k-points, spin-polarised): 73 s on 4 vCPUs (AMD EPYC).", "r²SCAN single point, 2 runs (70 atoms, 120 k-points, spin-polarised): 6.8 to 7.8 min each on 32 vCPUs (AMD EPYC).", "Together these used 23 vCPU-hours.", "Its runs, timed or not, include those on the perfect crystal."]}}